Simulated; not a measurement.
{"formula": "Ti2MnIr2ZnAl2", "space_group": "P-4m2", "property": "plasma frequency and Fermi velocity", "method": {"name": "r²SCAN", "program": "The DFT code and BoltzTraP2 26.3.1", "known_error": "In our tests on 28 metals, its plasma frequencies missed the measured ones by 13% in the median and were mostly too high, most of all in the magnets Fe and FeSn, at 1.7 and 2.6 times the measured."}, "notes": ["BoltzTraP2 interpolated the bands from 432 irreducible k-points. The sums over the Fermi surface are at 300 K, without spin–orbit coupling. The plasma frequency is Drude's, unscreened. All electrons are taken to have one mean free path λ, which isn't calculated. Correlations that make electrons heavier are left out."], "structure": {"cell": {"a": 4.254, "c": 6.11}, "sites": [["Ti", "2g", 0, 0.5, 0.2379], ["Mn", "1a", 0, 0, 0], ["Ir", "1b", 0.5, 0.5, 0], ["Ir", "1d", 0, 0, 0.5], ["Zn", "1c", 0.5, 0.5, 0.5], ["Al", "2g", 0, 0.5, 0.7575]], "relaxed_in": "r²SCAN", "starting_structure": "a calculated one from the Open Quantum Materials Database"}, "values": {"plasma_frequency_eV": 2.9, "rms_fermi_velocity_1e5_m_per_s": 3.81, "resistivity_times_mean_free_path_1e-16_ohm_m2": 23.5, "lowest_plasma_frequency_eV": 2.41, "highest_plasma_frequency_eV": 3.12, "resistivity_times_mean_free_path_along_best_axis_1e-16_ohm_m2": 22.2, "resistivity_times_mean_free_path_along_worst_axis_1e-16_ohm_m2": 26.5}, "ground_state": {"method": "r²SCAN", "program": "dft", "energy_above_hull_meV_per_atom": 5, "magnetic_order": "none"}, "notes_on_the_results": {"notes": ["The plasma frequency is 3.12 eV in the ab plane and 2.41 along c, with a root mean square of 2.90. On their own k-mesh, these sums have 0.31 states per eV and atom at the Fermi level.", "The resistivity times λ is 22.2 × 10⁻¹⁶ Ω m² in the ab plane and 26.5 along c, with a harmonic mean of 23.5."]}, "run_times": {"this_property": ["r²SCAN single point with band energies, 2 runs (8 atoms, 392 k-points): 23 s (bands at 75 k-points) and 25 s (bands at 180 k-points) on 4 vCPUs (AMD EPYC).", "r²SCAN single point with band energies, 3 runs (8 atoms, 392 k-points): from 12 s (bands at 320 k-points) to 15 s (bands at 432 k-points) on 16 vCPUs (AMD EPYC), summing to 39 s.", "BoltzTraP2, band interpolation and Boltzmann transport, 3 runs (8 atoms, 3 bands): from 3 s (75 irreducible k-points) to 3 s (432 irreducible k-points) on 4 vCPUs (AMD EPYC), summing to 9 s.", "Together these used 14 vCPU-minutes."]}}